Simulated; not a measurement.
{"formula": "Ti3AlC2", "space_group": "P6_3/mmc", "property": "vacancy", "of": {"defect": "Ti vacancy", "site": ["Ti", "4f", "1/3", "2/3", 0.1271], "ends_as": "Al on Ti's site beside a vacancy of Al", "charge": 0}, "method": {"name": "r²SCAN supercell, relaxed in a fixed cell", "program": "dft", "known_error": "In 25 pure metals the vacancy's energy was 0.3 eV from the measured one on average and up to 1.1 eV off; no alloy or metallic compound was checked, and of magnetic compounds only two oxides, whose O vacancies were 0.3 and 0.9 eV too high."}, "notes": ["It is in a supercell of 108 atoms that repeats every 9.2 Å.", "In the compound the chemical potential of Ti is at most its element's, and wherever it is lower, the vacancy costs less by as much.", "An element's sites are numbered in the order in which the structure lists them."], "structure": {"cell": {"a": 3.069, "c": 18.631}, "sites": [["Ti", "2a", 0, 0, 0], ["Ti", "4f", "1/3", "2/3", 0.1271], ["Al", "2b", 0, 0, 0.25], ["C", "4f", "1/3", "2/3", 0.5694]], "relaxed_in": "r²SCAN", "starting_structure": "a calculated one from the Materials Project"}, "values": {"formation_energy_with_its_atom_put_in_its_element_eV": 4.43, "the_same_with_no_atom_moved_eV": 6.0, "element_as": "ω-Ti (space group P6/mmm, lower in r²SCAN than its usual form)", "change_of_net_moment_muB": 0.0}, "ground_state": {"method": "r²SCAN", "program": "dft", "energy_above_hull_meV_per_atom": 0, "magnetic_order": "none"}, "notes_on_the_results": {"notes": ["Of the sites that DFT relaxed, the cheapest is Ti2.", "Relaxing moves the nearest atoms: 3 C by under 0.01 Å on average. One Al atom moves into the empty site and leaves its own, so the defect is an antisite beside a vacancy of Al. The distances that shorten by 0.4 Å or more, to under 3.6 Å, are 1 Al–C from 4.89 to 2.01 Å, 2 Al–Ti from 5.58 to 2.89 Å, 1 Al–Ti from 4.66 to 2.95 Å, 2 Al–C from 3.80 to 2.08 Å, 2 Al–Ti from 5.22 to 2.98 Å, 2 Al–Ti from 4.22 to 3.06 Å and 1 more, which may include new bonds.", "A learned potential (PET-OMat) gave DFT its first guesses, and found no other low minimum by pushing the atoms around this vacancy. Two further starting structures for DFT had two opposite C inside the vacancy as a dimer, which published calculations find lowest in rock-salt carbides of Ti, Zr, Hf and V, though not of Nb or Ta (Smirnova et al., arXiv:2310.04841). Those gave no lower form. The potential also relaxed nearby atoms of other elements into the empty site. Only its lowest result was a further starting structure for DFT, with one Al moved in from 2.9 Å away. That led to the lowest form. A form with the site still empty could persist behind a barrier, which wasn't calculated. Such a starting structure might lower another site too. Such a search can miss a still lower form. Also relaxed: Ti2 from its first guess, 1.34 eV higher (its largest move is C's 0.06 Å); Ti1 from its first guess, 3.30 eV higher (its largest move is C's 0.10 Å); Ti1 from a starting structure with a dimer, 6.57 eV higher (its largest move is C's 2.09 Å and its shortest new contact is C–C at 1.56 Å); Ti1 from a starting structure with a dimer, 6.86 eV higher. Part of that comparison is only on the relaxation's coarser k-points."]}, "run_times": {"this_property": ["The learned potential PET-OMat, relaxations of a supercell with a vacancy (107 atoms, 2 defect positions): 39 s on 16 vCPUs (AMD EPYC).", "r²SCAN relaxation in a fixed cell, 6 runs (18 k-points): from 34 s (107 atoms, 4 steps) to 4.3 min (108 atoms, 4 steps) on 16 vCPUs, summing to 11 min.", "r²SCAN single point, 14 runs (107 atoms): from 35 s (18 k-points) to 17 min (196 k-points) on 16 vCPUs, summing to 51 min.", "r²SCAN single point, 2 runs (12 atoms): 6 s (162 k-points) and 16 s (1,764 k-points) on 4 vCPUs.", "Together these used 17 vCPU-hours.", "Its runs, timed or not, include those on the perfect crystal, but not any shared ones behind its element's energy.", "Besides those, the learned potential PET-OMat, relaxations with an atom of another element moved into the empty site: 12 min on 16 vCPUs (Intel Xeon), for 64 vacancies at once."]}}